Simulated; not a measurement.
{"material": "amorphous C₆₇H₃₃ at 2.654 g/cm³", "nominal_atomic_percent": {"C": 67.0, "H": 33.0}, "how_its_cells_were_made": "Learned potentials (NEPs) cooled 6 melts of about 129 atoms (starting temperature 4000 K) at 8.8 to 140 K/ps, at the stated density. Of several coolings of each, the amorphous one of lowest energy was annealed by the learned potential PET-MAD. The amorphous ones were 6 from NEP89. VASP, in r²SCAN+rVV10 without spin, then relaxed each glass's atoms at 0 K. Springs hindered gas molecules from forming while it was hot. The density is an input. So fast a quench leaves far more dangling bonds than a real film has, and the composition may really crystallise or unmix.", "cells": 6, "density": {"method": "It's an input.", "g_per_cm3": 2.65}, "pressure": {"method": "The static pressure at that density, in r²SCAN+rVV10 by our DFT code.", "known_error": "It was within 1.5 GPa of VASP's in 19 films. It depends on the quench, and isn't a prediction of a deposited film's stress.", "caution": "Some of these results are doubtful; see the notes after them.", "gpa": 22.7, "notes_on_the_results": {"caution": ["At this density the quenched network is strongly compressed, so the values below aren't those of a film that is free of stress."]}}, "thermal_conductivity": {"method": "Calculated by the harmonic theory of Allen and Feldman, in r²SCAN+rVV10 without spin, by our plane-wave PAW DFT code. That relaxed each cell's atoms again at its volume, to 0.003 eV/Å, and found its force constants by perturbation theory, at 500 eV and the k-point (¼, ¼, ¼). They were interpolated to 4×4×4 wavevectors, with the long-ranged forces of the Born charges. Those forces are left out in cells 1, 4, 5 and 6, where the filled and empty levels at that k-point, which may be a defect's, lie within 0.5 eV, and the levels there are smeared by 0.05 eV. A mode's diffusivity sums its couplings to the others by the heat flux, and we gave that sum's delta function a Gaussian's standard deviation of 2.8 to 2.9 meV, which is four spacings of the lower half of the modes. The modes have Bose–Einstein statistics, and the structure is frozen at every temperature. Anharmonicity, the long free paths of sound waves, any electrons' heat and a film's interfaces are left out.", "known_error": "It failed its check, and can read far too low. For 17 films of silicon nitride, silicon and carbon at room temperature, it gave a median 0.7 of the measured value, and 0.4 to 1.0 for eight in ten. It told them apart no better than one constant does. Hydrogenated silicon came out at a third of the measured value, and a bulk diamond-like carbon at under a tenth. Three carbon films read 0.8 to 1.5 at room temperature, and 0.4 to 0.9 at 100 K.", "numerical_tests": "In tests on ten networks' cells, more k-points moved the value at 300 K by 1% or less, and the Born charges' forces by up to 3%. Twice the atoms raised silicon's by 11%. VASP's force constants, with our own sum, agreed within about 1% in one cell.", "cautions": ["Some of these results are doubtful; see the notes after them."], "at_300_k_w_per_m_k": 1.78, "its_standard_error_over_the_cells": 0.03, "by_cell_at_300_k_w_per_m_k": {"1": 1.8, "2": 1.88, "3": 1.8, "4": 1.69, "5": 1.73, "6": 1.77}, "thermal_diffusivity_at_300_k_mm2_per_s": 0.905, "by_temperature_w_per_m_k": {"100 K": 0.425, "150 K": 0.792, "200 K": 1.16, "250 K": 1.49, "300 K": 1.78, "400 K": 2.23, "500 K": 2.54, "600 K": 2.75}, "notes_on_the_results": {"cautions": ["In every cell, halving or doubling the Gaussian changes the value at 300 K by 13 to 18%.", "In every cell, halving or doubling the Gaussian changes the value at 100 K by 41 to 50%."]}}, "minimum_thermal_conductivity": {"method": "Cahill and Pohl's formula, for comparison, with the speeds of sound from Voigt's averages of VASP's r²SCAN+rVV10 elastic constants. For those a learned potential proposed how the ions follow a strain.", "known_error": "For 17 films, the value at 300 K was a median 0.75 of the measured one, and 0.55 to 1.5 for eight in ten. It told them apart no better than one constant does.", "longitudinal_and_transverse_speeds_km_per_s": [14.5, 8.66], "at_300_k_w_per_m_k": 2.0, "at_high_temperature_w_per_m_k": 5.9}, "thermodynamics": {"method": "Our harmonic sums over the same r²SCAN+rVV10 modes of our DFT code, at constant volume.", "known_error": "They weren't checked against measurements. They leave out anharmonicity, expansion, the glass transition and the configurational entropy.", "heat_capacity_j_per_g_k": {"100 K": 0.0759, "150 K": 0.2, "200 K": 0.362, "250 K": 0.546, "300 K": 0.741, "400 K": 1.12, "500 K": 1.44, "600 K": 1.69}, "vibrational_entropy_at_300_k_j_per_k_and_mole_of_atoms": 3.14, "zero_point_energy_mev_per_atom": 229.0}, "vibrations": {"method": "Our sums over the same harmonic r²SCAN+rVV10 modes and Allen–Feldman diffusivities of our DFT code, with the cells pooled. A participation ratio is 1 where all atoms share a mode's energy equally.", "known_error": "They weren't checked against measurements. In four cells of various glasses, VASP's wavenumbers agreed within about 5 cm⁻¹ (root mean square). So small a cell describes the lowest band poorly, and overstates a localised mode's participation ratio.", "columns": ["per cent of the modes", "their mean diffusivity in mm²/s", "per cent of the conductivity at 300 K", "their mean participation ratio at Γ", "per cent of the infrared intensity at Γ, by the Born charges of cells 2 and 3"], "by_wavenumber_per_cm": {"0 to 200": [0.8, 4.612, 15.3, 0.3, 0.1], "200 to 400": [6.1, 1.369, 31.3, 0.36, 2.5], "400 to 600": [10.7, 0.888, 26.8, 0.42, 8.7], "600 to 800": [12.0, 0.705, 16.1, 0.41, 9.1], "800 to 1000": [11.7, 0.48, 6.6, 0.38, 8.7], "1000 to 1200": [15.2, 0.274, 2.7, 0.37, 12.9], "1200 to 1400": [20.3, 0.155, 1.1, 0.32, 19.6], "1400 to 1600": [10.0, 0.054, 0.1, 0.13, 16.5], "1600 to 1800": [2.0, 0.009, 0.0, 0.03, 9.6], "1800 to 2000": [0.1, 0.008, 0.0, 0.03, 0.0], "2600 to 2800": [0.1, 0.0, 0.0, 0.01, 0.4], "2800 to 3000": [0.3, 0.002, 0.0, 0.01, 0.9], "3000 to 3200": [5.3, 0.004, 0.0, 0.01, 6.2], "3200 to 3400": [4.7, 0.004, 0.0, 0.01, 3.0], "3400 to 3600": [0.6, 0.001, 0.0, 0.01, 0.7]}}, "run_times": ["r²SCAN+rVV10 relaxation, perturbation theory and Allen–Feldman sums in our DFT code, 4 runs (128 to 132 atoms): 300 to 796 s each on 16 vCPUs (AMD EPYC).", "r²SCAN+rVV10 relaxation, perturbation theory with a field and Allen–Feldman sums in our DFT code, 2 runs (128 to 132 atoms): 445 to 451 s each on 16 vCPUs (AMD EPYC)."]}